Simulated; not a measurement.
{"formula": "Lu4Ru7Ge6", "space_group": "Im-3m", "property": "relaxed structure and formation energy", "method": {"name": "r²SCAN", "program": "dft", "known_error": "On alloys and other crystals with few anions or none in our tests, it missed measured formation enthalpies by 0.05 eV per atom and volumes by 1.5% on average. Its competing phases and elements may have used any of our builds. Put on one zero, their energies agreed within 0.13 meV per atom in nine of ten, but about one magnetic run in fifty ended in another state."}, "notes": ["A learned potential took the relaxation's first steps, and DFT finished it. No distortion of lower symmetry was looked for, except any that an order of spins or orbitals brings, so the crystal may be unstable against one.", "The hull is built from a list of measured and predicted phases of these elements, in the same method. Most of those were relaxed by a learned potential and then loosely by DFT, which in a few left the potential's cell as it was.", "In our tests the cohesive energies of 22 transition metals missed by 0.4 eV per atom on average, and a compound carries its elements' errors in proportion.", "The states at the Fermi level are averaged over about 0.1 eV.", "A label such as Ru1 counts that element's sites, in the structure's order.", "The formation energy is relative to hcp Lu (ferromagnetic in r²SCAN, unlike the real metal; the moments lower that metal by about 25 meV per Lu atom), hcp Ru and diamond Ge.", "Our list of phases has no other structure of this formula, so none was compared."], "structure": {"cell": {"a": 8.239}, "sites": [["Lu", "8c", 0.25, 0.25, 0.25], ["Ru", "2a", 0, 0, 0], ["Ru", "12d", 0.25, 0, 0.5], ["Ge", "12e", 0.3143, 0, 0]], "relaxed_in": "r²SCAN", "before_relaxation": {"source": "a measured one from the Crystallography Open Database", "space_group": "Im-3m", "cell": {"a": 8.239}, "sites": [["Lu", "8c", 0.25, 0.25, 0.25], ["Ru", "2a", 0, 0, 0], ["Ru", "12d", 0.25, 0, 0.5], ["Ge", "12e", 0.303, 0, 0]]}}, "values": {"formation_energy_eV_per_atom": -0.65, "energy_above_hull_meV_per_atom": 3, "cohesive_energy_eV_per_atom": 5.63, "band_gap_eV": 0.0, "states_at_fermi_level_per_eV_per_atom": 0.67, "unenhanced_sommerfeld_coefficient_mJ_per_K2_per_mol_of_atoms": 1.57, "density_g_per_cm3": 10.95, "volume_Å3_per_atom": 16.45, "magnetic_order": "none", "dimensions_of_bonding": 3, "is_polar": false, "nearest_neighbours_Å": {"Ru–Ge": 2.57, "Lu–Ru": 2.91}, "neighbours": {"Lu": "6 Ru at 2.91 Å and 6 Ge at 2.96 Å [distorted cuboctahedron]", "Ru1": "6 Ge at 2.59 Å [octahedron]", "Ru2": "4 Ge at 2.57 Å, 4 Ru at 2.91 Å and 4 Lu at 2.91 Å", "Ge": "5 Ru (4 at 2.57 and 1 at 2.59 Å) and 4 Lu at 2.96 Å"}, "shortest_distances_of_other_pairs_Å": {"Ge–Ge": 3.06}, "lowest_mixture_of_other_formulas": [{"formula": "LuRu2Ge2", "space_group": "I4/mmm", "share_of_atoms": 0.588, "formation_energy_eV_per_atom": -0.636, "structure_is_by_analogy": true}, {"formula": "LuRuGe", "space_group": "P-62m", "share_of_atoms": 0.353, "formation_energy_eV_per_atom": -0.792, "structure_is_by_analogy": true}, {"formula": "Ru", "share_of_atoms": 0.059}], "energy_above_that_mixture_meV_per_atom": 3}, "measured": ["Measured at an unlisted temperature: a = 8.239 Å (Journal of Alloys and Compounds 296, 4, 2000; COD 1521573). The relaxed volume is the same. In the measured cell, the relaxed fractional coordinates put every atom within 0.10 Å of its measured place. One Ru atom's 6 nearest Ge in the measured crystal lie at a mean of 2.50 Å, and in the relaxed one the same atoms lie at a mean of 2.59 Å. Either the calculation or the measurement may be at fault, since published coordinates are often much less sure than the cell.", "Measured: volume 16.45 Å³/atom (diffraction)."], "notes_on_the_results": {"notes": ["The LuRuGe in the mixture lies 33 meV per atom below a measured form, which is in space group Pnma (COD 1521568).", "The relaxed crystal is itself among the listed phases, one from the Materials Project, and the Materials Project or the COD lists a sample in its space group.", "No lower state came from starting with parallel or opposed spins. The first, coarse run had moments, which died in the relaxation."]}, "run_times": {"relaxation_and_ground_state": ["r²SCAN single point, 9 runs (17 atoms): from 10 s (32 k-points, spin-polarised) to 49 s (5×5×5 k-mesh, spin-polarised, light settings) on 4 vCPUs (AMD EPYC), summing to 3.5 min.", "r²SCAN single point, 3 runs (34 atoms, 54 k-points, spin-polarised, light settings): 17 to 37 s each on 16 vCPUs (AMD EPYC), summing to 74 s.", "r²SCAN relaxation, 2 runs (17 atoms, 6×6×6 k-mesh, spin-polarised, 4 steps): 19 to 21 s each on 16 vCPUs (AMD EPYC).", "r²SCAN single point with band energies (17 atoms, 6×6×6 k-mesh, bands at 47 k-points): 11 s on 16 vCPUs (AMD EPYC).", "Together these used 47 vCPU-minutes."]}}